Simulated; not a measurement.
{"material": "amorphous SiO₂/largely crystalline HfO₂ with an oxide layer of 50% Ga and 50% Zr", "family": "dipole layers between amorphous silica and largely crystalline hafnia", "design": {"dopant": "Zr", "codopant": "Ga", "share": 50}, "added_cations_1e14_per_cm2": {"Ga": 3.63, "Zr": 3.63}, "method": "Learned potentials made this structure. NEP89 quenched the two films, and PET-MAD relaxed them, and then, with every mass set to 25 u, melted the middle of the stack at 5000 K, held it at 3200 K for 4.5 ps, cooled it to 1400 K in 9 ps and then to 100 K, and relaxed it. r²SCAN at 500 eV (PAW, Γ point, dipole correction) then relaxed it for up to 12 steps, towards 0.12 eV/Å. Atoms tagged 0 stayed where the potentials put them, and those tagged 2 moved as one body. The undoped stacks' and crystalline oxides' values were calculated beforehand in the DFT code, with the same PAW files. A threshold shift is the vacuum step of a blank, which is the same stack with a layer of HfO₂, less this stack's.", "check_against_measurements": "This method missed its check: for six elements, differences between mean shifts were 0.32 V off, where 0.25 was allowed and predicting no change gives 0.44. That supports a large change's direction, and not its size. The other quantities are unchecked. No measured shift was compared for Ga. No measured shift was compared for Zr.", "limits": "There is no silicon channel, gate metal or fixed charge, and the layer was put at the interface by hand. The potentials have no explicit long-range electrostatics. PET-MAD's energies favour large dipoles more than r²SCAN's do, so it probably exaggerates differences between layers. The slab's free faces can set its gap. The melt's height is fixed by an assumed volume for each oxide, which the added thickness mostly repeats.", "note": "This is one small glass. Its step scatters from glass to glass by 0.6 to 1.2 V, depending on the layer, so only the mean of many is a prediction. A state's shares are as the DFT code divides it among the atoms, and another division would give other shares.", "zero_of_the_shifts": "The blank only adds HfO₂ to HfO₂, which should shift nothing, yet its vacuum step lies 0.26 ± 0.05 V from that of the stack with no layer, for an unknown cause. So the zero of these shifts is unsure by about that much, and those from the blank were mostly more negative than the measured ones.", "threshold_shift_of_all_cells_V": {"mean": 0.006, "standard_error": 0.062, "cells": 125, "mean_from_the_stack_with_no_layer": 0.278}, "r2SCAN": {"vacuum_step_hafnia_less_silica_eV": -1.978, "slab_gap_eV": 3.977, "highest_filled_state_shares": {"O": 0.95, "Si": 0.04, "Hf": 0.0, "Zr": 0.0, "Ga": 0.0}, "lowest_empty_state_shares": {"O": 0.41, "Si": 0.0, "Hf": 0.58, "Zr": 0.01, "Ga": 0.0}, "threshold_shift_V": 0.283, "largest_force_left_eV_per_angstrom": 0.05, "dopants": {"Ga": {"effective_coordination_number": 3.89, "oxygen_bond_angstrom": 1.85, "share_of_its_oxygens_on_Si": 0.69, "share_of_its_oxygens_on_Hf": 0.31}, "Zr": {"effective_coordination_number": 5.08, "oxygen_bond_angstrom": 2.067, "share_of_its_oxygens_on_Si": 0.52, "share_of_its_oxygens_on_Hf": 0.62}}, "Si_O_Si_bridges": 40, "oxygens_on_one_Si": 17, "O_O_bonds": 0}, "structure_from_the_learned_potentials": {"cell_angstrom": [10.5, 10.5, 29.0], "elements": "O O O O O Si Si O O O O O O O Si O O Si O O O Si Si Si Si O O Si O O O Si O Si O O O O O O O Si O O O Si O Si O O Si Si O O Si O Si O O Si Si O O O Si O Si O O Si O Si O O O O Hf Hf O Hf Hf O O O O O O O O Hf O O Hf Hf O Hf O Hf Hf O O O Hf O Hf Hf O Hf O Hf O O O O Hf O Hf Hf O Hf O Hf O Hf O O O O O O O O O O O O O O O Hf Hf Hf O O Zr O O Ga O O O O O O Zr Ga O O O O Zr Ga Zr Ga O O", "tags": "0001000011000001111000010111010011111001001001101011111011010011100111102112122122111112222121222111112112221121221212221112111222121122212121121111111111111111111111", "positions_angstrom": [[8.595, 2.858, 5.291], [7.49, 2.323, 7.601], [4.572, 2.184, 7.885], [4.627, 7.408, 14.611], [8.938, 7.068, 8.542], [7.246, 3.088, 6.192], [4.482, 1.883, 6.296], [7.182, 4.684, 6.474], [7.688, 3.348, 11.7], [2.965, 1.295, 9.525], [0.291, 10.341, 7.955], [3.583, 8.041, 5.839], [9.866, 8.601, 6.249], [5.073, 6.066, 6.403], [10.054, 2.414, 5.893], [10.03, 4.423, 11.63], [9.831, 0.286, 17.605], [4.021, 2.598, 9.38], [6.459, 1.889, 13.431], [5.875, 2.416, 5.612], [7.478, 7.368, 6.441], [3.532, 6.531, 6.443], [8.811, 2.454, 8.523], [4.31, 9.938, 12.13], [6.568, 6.095, 6.977], [8.788, 3.811, 9.358], [1.711, 9.576, 10.383], [9.373, 8.246, 13.605], [2.935, 6.519, 7.964], [3.553, 4.197, 9.552], [10.207, 0.818, 5.555], [3.209, 9.513, 6.426], [2.0, 3.706, 11.682], [0.48, 9.761, 11.445], [8.096, 8.084, 12.674], [0.568, 0.694, 12.175], [9.004, 1.162, 9.439], [2.65, 5.409, 5.629], [6.499, 6.269, 8.598], [5.223, 2.405, 10.541], [4.184, 0.282, 6.051], [2.167, 3.931, 6.17], [1.284, 5.68, 10.012], [8.343, 9.506, 8.068], [10.048, 2.59, 7.503], [7.653, 6.848, 9.567], [8.975, 9.384, 14.702], [9.527, 10.202, 8.965], [8.083, 5.84, 10.732], [0.786, 3.398, 5.467], [7.459, 4.749, 15.89], [1.844, 6.051, 14.1], [9.757, 9.482, 10.388], [4.208, 9.725, 10.511], [1.038, 4.955, 11.472], [2.064, 4.099, 7.805], [2.981, 10.136, 9.519], [3.085, 9.33, 12.977], [1.741, 9.798, 5.831], [8.62, 4.339, 10.856], [8.673, 8.107, 7.273], [3.147, 9.31, 8.029], [1.271, 6.1, 12.598], [5.761, 9.282, 12.454], [6.661, 8.026, 11.964], [3.262, 2.797, 5.766], [2.335, 5.307, 8.875], [6.977, 8.085, 10.364], [1.889, 2.542, 14.316], [5.367, 2.261, 12.175], [4.308, 1.047, 12.492], [0.245, 10.005, 6.365], [4.005, 2.745, 23.643], [0.713, 2.277, 16.667], [5.146, 2.695, 20.028], [1.564, 2.744, 23.703], [6.76, 2.606, 18.475], [2.713, 4.494, 23.278], [9.213, 7.993, 21.689], [8.436, 9.53, 16.529], [0.125, 6.243, 22.179], [9.254, 9.749, 23.639], [5.229, 6.408, 20.026], [7.839, 7.584, 19.211], [4.756, 3.636, 12.845], [2.702, 5.891, 19.75], [9.604, 6.905, 14.49], [9.253, 2.748, 23.641], [6.812, 2.746, 23.696], [2.712, 0.993, 23.276], [6.493, 0.996, 21.878], [6.994, 3.215, 16.427], [7.959, 4.495, 23.27], [1.122, 4.556, 19.413], [1.564, 9.742, 23.702], [0.127, 2.745, 22.173], [9.216, 1.002, 21.685], [9.234, 2.272, 16.384], [9.443, 1.192, 19.528], [4.632, 9.639, 19.87], [9.95, 8.087, 17.347], [2.368, 0.71, 18.522], [2.712, 7.992, 23.279], [1.837, 8.479, 18.777], [6.496, 6.652, 18.11], [5.375, 6.246, 22.169], [6.489, 4.496, 21.879], [7.96, 7.995, 23.271], [1.732, 7.43, 14.883], [2.117, 3.515, 16.287], [3.965, 0.996, 21.691], [6.81, 8.403, 16.807], [6.813, 6.246, 23.694], [4.006, 9.748, 23.648], [3.546, 7.803, 19.574], [3.964, 8.0, 21.692], [9.721, 7.923, 19.458], [7.962, 0.996, 23.268], [1.241, 0.995, 21.887], [0.128, 9.743, 22.172], [6.073, 4.592, 18.531], [4.088, 0.946, 19.385], [2.916, 9.311, 16.31], [5.375, 2.745, 22.17], [4.001, 2.896, 15.772], [0.769, 4.986, 17.557], [5.265, 1.404, 17.761], [1.239, 4.496, 21.892], [1.566, 6.243, 23.709], [4.008, 6.246, 23.645], [7.516, 1.052, 19.489], [6.814, 9.746, 23.697], [0.26, 2.773, 20.047], [10.242, 9.804, 20.018], [9.21, 4.502, 21.686], [3.962, 4.5, 21.689], [9.254, 6.245, 23.65], [8.8, 2.822, 18.278], [1.241, 7.99, 21.89], [1.366, 9.917, 17.453], [5.374, 9.746, 22.173], [4.319, 4.584, 19.574], [4.573, 7.486, 17.852], [6.491, 7.997, 21.88], [4.844, 8.599, 16.06], [9.37, 2.05, 14.26], [0.969, 10.421, 15.147], [8.007, 2.968, 13.429], [5.185, 10.37, 15.248], [2.87, 3.663, 18.453], [9.131, 4.248, 15.746], [7.652, 0.863, 16.322], [6.038, 5.664, 15.973], [0.171, 8.7, 12.692], [5.584, 1.691, 15.594], [0.574, 1.274, 13.888], [7.228, 4.531, 14.215], [1.123, 5.006, 15.138], [5.94, 6.633, 12.389], [3.263, 5.228, 13.981], [10.081, 6.077, 16.235], [2.162, 9.174, 14.505], [5.338, 5.647, 13.957], [2.951, 3.456, 13.168], [8.144, 5.864, 17.049], [0.032, 6.194, 20.02]]}, "structure_after_r2SCAN": {"cell_angstrom": [10.5, 10.5, 29.0], "elements": "O O O O O Si Si O O O O O O O Si O O Si O O O Si Si Si Si O O Si O O O Si O Si O O O O O O O Si O O O Si O Si O O Si Si O O Si O Si O O Si Si O O O Si O Si O O Si O Si O O O O Hf Hf O Hf Hf O O O O O O O O Hf O O Hf Hf O Hf O Hf Hf O O O Hf O Hf Hf O Hf O Hf O O O O Hf O Hf Hf O Hf O Hf O Hf O O O O O O O O O O O O O O O Hf Hf Hf O O Zr O O Ga O O O O O O Zr Ga O O O O Zr Ga Zr Ga O O", "tags": "0001000011000001111000010111010011111001001001101011111011010011100111102112122122111112222121222111112112221121221212221112111222121122212121121111111111111111111111", "positions_angstrom": [[8.595, 2.858, 5.291], [7.49, 2.323, 7.601], [4.572, 2.184, 7.885], [4.682, 7.401, 14.496], [8.938, 7.068, 8.542], [7.246, 3.088, 6.192], [4.482, 1.883, 6.296], [7.182, 4.684, 6.474], [7.702, 3.328, 11.615], [2.964, 1.313, 9.527], [0.291, 10.341, 7.955], [3.583, 8.041, 5.839], [9.866, 8.601, 6.249], [5.073, 6.066, 6.403], [10.054, 2.414, 5.893], [10.022, 4.446, 11.648], [9.959, 0.354, 17.476], [4.024, 2.612, 9.367], [6.551, 1.915, 13.363], [5.875, 2.416, 5.612], [7.478, 7.368, 6.441], [3.532, 6.531, 6.443], [8.811, 2.454, 8.523], [4.361, 9.977, 12.088], [6.568, 6.095, 6.977], [8.832, 3.834, 9.326], [1.751, 9.557, 10.347], [9.418, 8.274, 13.53], [2.935, 6.519, 7.964], [3.557, 4.213, 9.559], [10.207, 0.818, 5.555], [3.209, 9.513, 6.426], [1.988, 3.681, 11.665], [0.527, 9.758, 11.397], [8.132, 8.133, 12.614], [0.615, 0.698, 12.105], [8.997, 1.162, 9.441], [2.65, 5.409, 5.629], [6.499, 6.269, 8.598], [5.268, 2.419, 10.479], [4.184, 0.282, 6.051], [2.167, 3.931, 6.17], [1.243, 5.648, 9.976], [8.343, 9.506, 8.068], [10.048, 2.59, 7.503], [7.656, 6.854, 9.553], [9.06, 9.43, 14.619], [9.527, 10.202, 8.965], [8.086, 5.85, 10.721], [0.786, 3.398, 5.467], [7.595, 4.802, 15.772], [1.925, 6.032, 14.015], [9.782, 9.474, 10.375], [4.251, 9.759, 10.474], [1.042, 4.94, 11.446], [2.064, 4.099, 7.805], [3.008, 10.152, 9.498], [3.133, 9.364, 12.92], [1.741, 9.798, 5.831], [8.638, 4.356, 10.818], [8.673, 8.107, 7.273], [3.147, 9.31, 8.029], [1.363, 6.116, 12.515], [5.81, 9.318, 12.414], [6.698, 8.065, 11.906], [3.262, 2.797, 5.766], [2.335, 5.307, 8.875], [7.009, 8.126, 10.312], [2.024, 2.505, 14.242], [5.461, 2.288, 12.105], [4.387, 1.086, 12.45], [0.245, 10.005, 6.365], [4.19, 2.816, 23.486], [0.841, 2.333, 16.573], [5.319, 2.762, 19.884], [1.748, 2.815, 23.547], [6.912, 2.658, 18.338], [2.897, 4.564, 23.121], [9.398, 8.064, 21.532], [8.55, 9.566, 16.449], [0.309, 6.314, 22.022], [9.438, 9.819, 23.483], [5.418, 6.481, 19.878], [8.044, 7.698, 19.024], [4.844, 3.67, 12.754], [2.886, 5.956, 19.618], [9.636, 6.922, 14.388], [9.438, 2.818, 23.485], [6.996, 2.816, 23.54], [2.896, 1.064, 23.12], [6.677, 1.067, 21.722], [7.116, 3.263, 16.304], [8.143, 4.566, 23.114], [1.301, 4.625, 19.26], [1.748, 9.812, 23.545], [0.311, 2.816, 22.016], [9.4, 1.072, 21.529], [9.367, 2.312, 16.264], [9.608, 1.265, 19.381], [4.775, 9.708, 19.703], [10.12, 8.164, 17.2], [2.524, 0.74, 18.364], [2.897, 8.063, 23.122], [1.956, 8.511, 18.663], [6.663, 6.729, 17.986], [5.559, 6.316, 22.012], [6.673, 4.567, 21.723], [8.144, 8.065, 23.114], [1.764, 7.39, 14.836], [2.247, 3.544, 16.157], [4.15, 1.067, 21.535], [6.919, 8.446, 16.667], [6.997, 6.317, 23.538], [4.19, 9.819, 23.492], [3.691, 7.869, 19.422], [4.148, 8.07, 21.536], [9.933, 7.997, 19.316], [8.146, 1.067, 23.112], [1.425, 1.065, 21.731], [0.312, 9.814, 22.016], [6.238, 4.653, 18.384], [4.23, 1.015, 19.236], [3.01, 9.281, 16.194], [5.559, 2.816, 22.014], [4.143, 2.939, 15.656], [0.963, 5.068, 17.412], [5.41, 1.448, 17.637], [1.423, 4.567, 21.735], [1.75, 6.314, 23.553], [4.193, 6.316, 23.489], [7.685, 1.101, 19.345], [6.998, 9.817, 23.54], [0.44, 2.845, 19.898], [10.429, 9.881, 19.869], [9.394, 4.572, 21.53], [4.146, 4.57, 21.532], [9.438, 6.315, 23.494], [8.946, 2.897, 18.155], [1.425, 8.06, 21.734], [1.475, 9.958, 17.322], [5.559, 9.817, 22.017], [4.496, 4.65, 19.419], [4.71, 7.524, 17.719], [6.675, 8.067, 21.724], [4.949, 8.613, 15.918], [9.486, 2.086, 14.157], [1.055, 10.43, 15.08], [8.107, 2.993, 13.34], [5.252, 10.407, 15.146], [3.033, 3.706, 18.335], [9.256, 4.293, 15.646], [7.774, 0.907, 16.222], [6.178, 5.729, 15.857], [0.242, 8.698, 12.648], [5.71, 1.717, 15.471], [0.682, 1.28, 13.807], [7.348, 4.566, 14.102], [1.159, 4.962, 14.981], [5.984, 6.662, 12.304], [3.344, 5.21, 13.942], [10.227, 6.132, 16.108], [2.208, 9.136, 14.432], [5.427, 5.646, 13.864], [3.043, 3.453, 13.082], [8.287, 5.925, 16.923], [0.214, 6.258, 19.874]]}, "run_times": ["melt and quench of 2 cells with the learned potential PET-MAD, 64 runs (166 atoms): 2,154 to 4,766 s each on 4 vCPUs (AMD EPYC, Intel Xeon).", "r²SCAN relaxation, 128 runs (166 atoms): 99 to 749 s each on 16 vCPUs (AMD EPYC, Intel Xeon).", "HSE06 single point, 4 runs (166 atoms): 464 to 892 s each on 16 vCPUs (AMD EPYC, Intel Xeon)."]}